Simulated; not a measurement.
{"formula": "MnZr2TaO8", "space_group": "C2/m", "property": "Bader charges", "method": {"name": "r²SCAN+U (U = 1.7 eV on Mn), with Bader's analysis of the density", "program": "our DFT code", "known_error": "In our tests on over 100 crystals, our DFT code's and VASP's mean charges of an element differed by 0.01 e in the median, and by about 0.3 e at most, in perchlorates, where our DFT code's match a calculation with all the electrons."}, "notes": ["A Bader charge is not an oxidation state: in a salt it's usually smaller, and in an alloy it also counts how the atoms share the space.", "Our own script averages the atoms' charges, and gives any maximum of the density on a bond between two like atoms of a non-metal or metalloid to those atoms.", "The values leave out spin–orbit coupling.", "The remaining notes are on the crystal's structure and ground state.", "In our tests on oxides, the gap in r²SCAN with a U missed measured ones by 0.5 eV on average, and was about as often too wide as too narrow.", "r²SCAN+U can choose the wrong magnetic order, or give one to a crystal that really has none."], "caution": "The crystal's structure or ground state is in some doubt; see the notes after the results.", "values": {"mean_charges_e": {"Mn": 1.88, "Zr": 2.71, "Ta": 3.07, "O": -1.3}, "mean_basin_volumes_Å3": {"Mn": 8.5, "Zr": 10.1, "Ta": 9.0, "O": 13.4}}, "structure": {"cell": {"a": 6.813, "b": 6.64, "c": 6.401, "beta": 92.61}, "sites": [["Mn", "2a", 0, 0, 0], ["Zr", "4i", 0.4939, 0, 0.2451], ["Ta", "2c", 0, 0, 0.5], ["O", "4g", 0, 0.2953, 0], ["O", "4h", 0, 0.2986, 0.5], ["O", "4i", 0.1769, 0, 0.252], ["O", "4i", 0.205, 0, 0.7226]], "relaxed_in": "r²SCAN+U (U = 1.7 eV on Mn)", "starting_structure": "a calculated one from the Alexandria database"}, "ground_state": {"method": "r²SCAN+U", "program": "our DFT code", "energy_above_hull_meV_per_atom": 56, "magnetic_order": "ferromagnetic", "kind_of_order_is_decided_in_this_method": false}, "notes_on_the_results": {"notes": ["The remaining notes are on the crystal's structure and ground state.", "The magnetic order is undecided, since the lowest states are too close to rank with confidence."]}, "run_times": {"this_property": ["Our DFT code, r²SCAN+U single point with Bader charges (12 atoms, 256 k-points, spin-polarised): 27 s on 16 vCPUs (AMD EPYC)."]}}